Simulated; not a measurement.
{"material": "amorphous Ga₁O₀.₉₁N₀.₃₉ on 4H-SiC", "family": "amorphous insulators on GaN and silicon carbide", "design": {"channel": "4H-SiC", "host": "Ga", "guest": null, "share": 0.4, "nitrogen": 0.3}, "what": "one periodic stack of amorphous Ga₁O₀.₉₁N₀.₃₉ and 4H-SiC(0001), with two interfaces", "formula": "Ga54C120H24N24O57Si120", "method": "Quenched from the melt with the learned potential PET-MAD, and partly relaxed in r²SCAN with the channel's inner planes held. The barriers use this stack's line-up, HSE06 edges for the channel, and dielectric-dependent PBE0 edges for the vibrating glass. The channel is two mirrored halves, whose backs are capped with hydrogen and face each other across a gap.", "check_against_measurements": {"summary": "Barriers for holes were compared with 18 photoemission values from three groups, mostly of simple oxides on GaN. A change of insulator within one group's values was 0.63 eV off, against 1.03 eV for predicting no change, but among the metal oxides alone it was hardly better than predicting no change. Barriers for electrons failed the same check (1.6 eV off, no better than no change), and oxynitrides, the interface's own dipole and the other properties are unchecked.", "properties": {"barrier for holes": {"bar": "missed, with an error in a change of 0.63 eV, where 0.5 was allowed and predicting no change gives 1.03", "least_change_taken_as_resolved": "0.65 eV"}}, "failed": {"barrier for electrons": "an error in a change of 1.63 eV, against a bar of 0.50 and 1.60 for predicting no change"}}, "known_limit": "Against 12 measured cases on GaN and SiC, ten of this method's conduction edges were within about 0.8 eV, as often high as low. MgO's was about 3 eV too low, and that of an oxide of Al and Ti 1.5 eV too high. So a change in the barrier for electrons between insulators was no better than predicting none.", "caveats": ["By our own rule, a cell is partly crystallised if its cations' strongest Bragg peak is over half a perfect crystal's. Glassy ones have 0.15 to 0.4 of it, and some lie between.", "The hybrid's gaps of these glasses can miss those of real films by about 2 eV either way. Silica's is 9.9 eV against a measured 8.9 (Afanas'ev and Stesmans, 2000), and MgO's barriers on GaN are 2.3 eV for holes and 0.1 for electrons, against a measured 1.2 and 2.8 (Supardan and colleagues, 2019)."], "quench_ps": 13.8, "partly_crystallised": false, "strongest_bragg_peak_of_the_cations": 0.475, "barriers_ev": {"electrons": -1.226, "holes": 1.42}, "r2scan_gap_at_one_k_point_ev": 1.403, "largest_force_left_ev_angstrom": 0.054, "structure_from_learned_potential": {"lattice_angstrom": [[9.228, 5.328, 0.0], [-9.228, 5.328, 0.0], [0.0, 0.0, 46.039]], "sites_fractional": [["Si", 0.9996, 0.4936, 0.5991], ["Si", 0.1634, 0.8334, 0.5979], ["Si", 0.0009, 0.0062, 0.5945], ["Si", 0.1693, 0.3356, 0.5964], ["Si", 0.3389, 0.6725, 0.5984], ["Si", 0.332, 0.1661, 0.5961], ["Si", 0.499, 0.502, 0.5954], ["Si", 0.6698, 0.8353, 0.5942], ["Si", 0.5, 0.004, 0.5943], ["Si", 0.6645, 0.342, 0.5946], ["Si", 0.8361, 0.6718, 0.5926], ["Si", 0.8296, 0.1656, 0.5943], ["C", 0.1667, 0.6659, 0.5849], ["C", 0.3311, 0.9989, 0.5822], ["C", 0.1693, 0.1701, 0.5815], ["C", 0.3336, 0.5047, 0.5825], ["C", 0.5022, 0.8372, 0.5821], ["C", 0.4956, 0.334, 0.5815], ["C", 0.6664, 0.6675, 0.5809], ["C", 0.8331, 0.0018, 0.5807], ["C", 0.6654, 0.1715, 0.5813], ["C", 0.8373, 0.5031, 0.5817], ["C", 0.0028, 0.8386, 0.5811], ["C", 0.0001, 0.332, 0.5826], ["Si", 0.1664, 0.666, 0.5423], ["Si", 0.3324, 0.9995, 0.5409], ["Si", 0.1675, 0.1676, 0.5407], ["Si", 0.3331, 0.501, 0.5413], ["Si", 0.4998, 0.8337, 0.5408], ["Si", 0.4987, 0.3332, 0.5407], ["Si", 0.6662, 0.6665, 0.5402], ["Si", 0.8333, 0.0002, 0.5401], ["Si", 0.6664, 0.1676, 0.5404], ["Si", 0.8348, 0.5004, 0.5408], ["Si", 0.0013, 0.8344, 0.5404], ["Si", 0.0002, 0.3337, 0.5412], ["C", 0.1667, 0.5, 0.527], ["C", 0.3333, 0.8333, 0.527], ["C", 0.1667, 1.0, 0.527], ["C", 0.3333, 0.3333, 0.527], ["C", 0.5, 0.6667, 0.527], ["C", 0.5, 0.1667, 0.527], ["C", 0.6667, 0.5, 0.527], ["C", 0.8333, 0.8333, 0.527], ["C", 0.6667, 1.0, 0.527], ["C", 0.8333, 0.3333, 0.527], ["C", 0.0, 0.6667, 0.527], ["C", 0.0, 0.1667, 0.527], ["Si", 0.1667, 0.5, 0.4859], ["Si", 0.3333, 0.8333, 0.4859], ["Si", 0.1667, 1.0, 0.4859], ["Si", 0.3333, 0.3333, 0.4859], ["Si", 0.5, 0.6667, 0.4859], ["Si", 0.5, 0.1667, 0.4859], ["Si", 0.6667, 0.5, 0.4859], ["Si", 0.8333, 0.8333, 0.4859], ["Si", 0.6667, 1.0, 0.4859], ["Si", 0.8333, 0.3333, 0.4859], ["Si", 0.0, 0.6667, 0.4859], ["Si", 0.0, 0.1667, 0.4859], ["C", 0.1667, 0.6667, 0.4722], ["C", 0.3333, 0.0, 0.4722], ["C", 0.1667, 0.1667, 0.4722], ["C", 0.3333, 0.5, 0.4722], ["C", 0.5, 0.8333, 0.4722], ["C", 0.5, 0.3333, 0.4722], ["C", 0.6667, 0.6667, 0.4722], ["C", 0.8333, 0.0, 0.4722], ["C", 0.6667, 0.1667, 0.4722], ["C", 0.8333, 0.5, 0.4722], ["C", 0.0, 0.8333, 0.4722], ["C", 0.0, 0.3333, 0.4722], ["Si", 0.1667, 0.6667, 0.4312], ["Si", 0.3333, 0.0, 0.4312], ["Si", 0.1667, 0.1667, 0.4312], ["Si", 0.3333, 0.5, 0.4312], ["Si", 0.5, 0.8333, 0.4312], ["Si", 0.5, 0.3333, 0.4312], ["Si", 0.6667, 0.6667, 0.4312], ["Si", 0.8333, 0.0, 0.4312], ["Si", 0.6667, 0.1667, 0.4312], ["Si", 0.8333, 0.5, 0.4312], ["Si", 0.0, 0.8333, 0.4312], ["Si", 0.0, 0.3333, 0.4312], ["C", 1.0, 0.5, 0.4176], ["C", 0.1667, 0.8333, 0.4176], ["C", 0.0, 0.0, 0.4176], ["C", 0.1667, 0.3333, 0.4176], ["C", 0.3333, 0.6667, 0.4176], ["C", 0.3333, 0.1667, 0.4176], ["C", 0.5, 0.5, 0.4176], ["C", 0.6667, 0.8333, 0.4176], ["C", 0.5, 1.0, 0.4176], ["C", 0.6667, 0.3333, 0.4176], ["C", 0.8333, 0.6667, 0.4176], ["C", 0.8333, 0.1667, 0.4176], ["Si", 1.0, 0.5, 0.3765], ["Si", 0.1667, 0.8333, 0.3765], ["Si", 0.0, 0.0, 0.3765], ["Si", 0.1667, 0.3333, 0.3765], ["Si", 0.3333, 0.6667, 0.3765], ["Si", 0.3333, 0.1667, 0.3765], ["Si", 0.5, 0.5, 0.3765], ["Si", 0.6667, 0.8333, 0.3765], ["Si", 0.5, 1.0, 0.3765], ["Si", 0.6667, 0.3333, 0.3765], ["Si", 0.8333, 0.6667, 0.3765], ["Si", 0.8333, 0.1667, 0.3765], ["C", 0.1667, 0.6667, 0.3628], ["C", 0.3333, 0.0, 0.3628], ["C", 0.1667, 0.1667, 0.3628], ["C", 0.3333, 0.5, 0.3628], ["C", 0.5, 0.8333, 0.3628], ["C", 0.5, 0.3333, 0.3628], ["C", 0.6667, 0.6667, 0.3628], ["C", 0.8333, 0.0, 0.3628], ["C", 0.6667, 0.1667, 0.3628], ["C", 0.8333, 0.5, 0.3628], ["C", 0.0, 0.8333, 0.3628], ["C", 0.0, 0.3333, 0.3628], ["H", 0.1667, 0.6667, 0.3395], ["H", 0.3333, 0.0, 0.3395], ["H", 0.1667, 0.1667, 0.3395], ["H", 0.3333, 0.5, 0.3395], ["H", 0.5, 0.8333, 0.3395], ["H", 0.5, 0.3333, 0.3395], ["H", 0.6667, 0.6667, 0.3395], ["H", 0.8333, 0.0, 0.3395], ["H", 0.6667, 0.1667, 0.3395], ["H", 0.8333, 0.5, 0.3395], ["H", 0.0, 0.8333, 0.3395], ["H", 0.0, 0.3333, 0.3395], ["Si", 0.9987, 0.5038, 0.9998], ["Si", 0.1678, 0.8383, 0.0002], ["Si", 0.003, 0.0048, 0.0015], ["Si", 0.1668, 0.3354, 0.0008], ["Si", 0.3334, 0.6674, 0.9995], ["Si", 0.3336, 0.1715, 0.999], ["Si", 0.5042, 0.5037, 0.9996], ["Si", 0.6669, 0.8332, 0.999], ["Si", 0.503, 0.0012, 1.0], ["Si", 0.6677, 0.3343, 0.9999], ["Si", 0.8357, 0.6722, 0.0009], ["Si", 0.8325, 0.1659, 0.9987], ["C", 0.1669, 0.6695, 0.0131], ["C", 0.336, 0.0044, 0.0127], ["C", 0.1685, 0.1697, 0.0142], ["C", 0.3349, 0.5012, 0.0135], ["C", 0.501, 0.8345, 0.0133], ["C", 0.501, 0.335, 0.0132], ["C", 0.6676, 0.6693, 0.014], ["C", 0.8333, 0.001, 0.0133], ["C", 0.6684, 0.1681, 0.0135], ["C", 0.8326, 0.5021, 0.0139], ["C", 0.0023, 0.8377, 0.0145], ["C", 0.9989, 0.3351, 0.0128], ["Si", 0.1666, 0.6671, 0.0544], ["Si", 0.3342, 0.0011, 0.0543], ["Si", 0.1675, 0.1673, 0.055], ["Si", 0.3339, 0.5002, 0.0545], ["Si", 0.5004, 0.8335, 0.0544], ["Si", 0.5001, 0.3337, 0.0543], ["Si", 0.6666, 0.6672, 0.0546], ["Si", 0.8329, 0.0, 0.0544], ["Si", 0.6672, 0.167, 0.0544], ["Si", 0.8329, 0.5002, 0.0546], ["Si", 0.0003, 0.834, 0.055], ["Si", 0.9994, 0.3335, 0.0543], ["C", 0.1667, 0.5, 0.0682], ["C", 0.3333, 0.8333, 0.0682], ["C", 0.1667, 1.0, 0.0682], ["C", 0.3333, 0.3333, 0.0682], ["C", 0.5, 0.6667, 0.0682], ["C", 0.5, 0.1667, 0.0682], ["C", 0.6667, 0.5, 0.0682], ["C", 0.8333, 0.8333, 0.0682], ["C", 0.6667, 1.0, 0.0682], ["C", 0.8333, 0.3333, 0.0682], ["C", 0.0, 0.6667, 0.0682], ["C", 0.0, 0.1667, 0.0682], ["Si", 0.1667, 0.5, 0.1094], ["Si", 0.3333, 0.8333, 0.1094], ["Si", 0.1667, 1.0, 0.1094], ["Si", 0.3333, 0.3333, 0.1094], ["Si", 0.5, 0.6667, 0.1094], ["Si", 0.5, 0.1667, 0.1094], ["Si", 0.6667, 0.5, 0.1094], ["Si", 0.8333, 0.8333, 0.1094], ["Si", 0.6667, 1.0, 0.1094], ["Si", 0.8333, 0.3333, 0.1094], ["Si", 0.0, 0.6667, 0.1094], ["Si", 0.0, 0.1667, 0.1094], ["C", 0.1667, 0.6667, 0.1231], ["C", 0.3333, 0.0, 0.1231], ["C", 0.1667, 0.1667, 0.1231], ["C", 0.3333, 0.5, 0.1231], ["C", 0.5, 0.8333, 0.1231], ["C", 0.5, 0.3333, 0.1231], ["C", 0.6667, 0.6667, 0.1231], ["C", 0.8333, 0.0, 0.1231], ["C", 0.6667, 0.1667, 0.1231], ["C", 0.8333, 0.5, 0.1231], ["C", 0.0, 0.8333, 0.1231], ["C", 0.0, 0.3333, 0.1231], ["Si", 0.1667, 0.6667, 0.1641], ["Si", 0.3333, 0.0, 0.1641], ["Si", 0.1667, 0.1667, 0.1641], ["Si", 0.3333, 0.5, 0.1641], ["Si", 0.5, 0.8333, 0.1641], ["Si", 0.5, 0.3333, 0.1641], ["Si", 0.6667, 0.6667, 0.1641], ["Si", 0.8333, 0.0, 0.1641], ["Si", 0.6667, 0.1667, 0.1641], ["Si", 0.8333, 0.5, 0.1641], ["Si", 0.0, 0.8333, 0.1641], ["Si", 0.0, 0.3333, 0.1641], ["C", 1.0, 0.5, 0.1776], ["C", 0.1667, 0.8333, 0.1776], ["C", 0.0, 0.0, 0.1776], ["C", 0.1667, 0.3333, 0.1776], ["C", 0.3333, 0.6667, 0.1776], ["C", 0.3333, 0.1667, 0.1776], ["C", 0.5, 0.5, 0.1776], ["C", 0.6667, 0.8333, 0.1776], ["C", 0.5, 1.0, 0.1776], ["C", 0.6667, 0.3333, 0.1776], ["C", 0.8333, 0.6667, 0.1776], ["C", 0.8333, 0.1667, 0.1776], ["Si", 1.0, 0.5, 0.2188], ["Si", 0.1667, 0.8333, 0.2188], ["Si", 0.0, 0.0, 0.2188], ["Si", 0.1667, 0.3333, 0.2188], ["Si", 0.3333, 0.6667, 0.2188], ["Si", 0.3333, 0.1667, 0.2188], ["Si", 0.5, 0.5, 0.2188], ["Si", 0.6667, 0.8333, 0.2188], ["Si", 0.5, 1.0, 0.2188], ["Si", 0.6667, 0.3333, 0.2188], ["Si", 0.8333, 0.6667, 0.2188], ["Si", 0.8333, 0.1667, 0.2188], ["C", 0.1667, 0.6667, 0.2325], ["C", 0.3333, 0.0, 0.2325], ["C", 0.1667, 0.1667, 0.2325], ["C", 0.3333, 0.5, 0.2325], ["C", 0.5, 0.8333, 0.2325], ["C", 0.5, 0.3333, 0.2325], ["C", 0.6667, 0.6667, 0.2325], ["C", 0.8333, 0.0, 0.2325], ["C", 0.6667, 0.1667, 0.2325], ["C", 0.8333, 0.5, 0.2325], ["C", 0.0, 0.8333, 0.2325], ["C", 0.0, 0.3333, 0.2325], ["H", 0.1667, 0.6667, 0.2557], ["H", 0.3333, 0.0, 0.2557], ["H", 0.1667, 0.1667, 0.2557], ["H", 0.3333, 0.5, 0.2557], ["H", 0.5, 0.8333, 0.2557], ["H", 0.5, 0.3333, 0.2557], ["H", 0.6667, 0.6667, 0.2557], ["H", 0.8333, 0.0, 0.2557], ["H", 0.6667, 0.1667, 0.2557], ["H", 0.8333, 0.5, 0.2557], ["H", 0.0, 0.8333, 0.2557], ["H", 0.0, 0.3333, 0.2557], ["O", 0.3498, 0.0249, 0.9181], ["Ga", 0.43, 0.441, 0.8811], ["Ga", 0.95, 0.3294, 0.6653], ["N", 0.3526, 0.4983, 0.9153], ["N", 0.3916, 0.0042, 0.6925], ["O", 0.0081, 0.0132, 0.9652], ["O", 0.0116, 0.8566, 0.9192], ["O", 0.0017, 0.3517, 0.9196], ["O", 0.0574, 0.008, 0.8632], ["O", 0.806, 0.4275, 0.869], ["O", 0.9878, 0.5088, 0.9642], ["Ga", 0.7027, 0.379, 0.7028], ["Ga", 0.1811, 0.8655, 0.7816], ["N", 0.1998, 0.1712, 0.691], ["Ga", 0.2675, 0.8393, 0.7157], ["O", 0.8434, 0.5397, 0.919], ["O", 0.9825, 0.1531, 0.7417], ["Ga", 0.5249, 0.5459, 0.8201], ["O", 0.9596, 0.7264, 0.8513], ["Ga", 0.6076, 0.0515, 0.7009], ["Ga", 0.7185, 0.8986, 0.8151], ["O", 0.5, 0.0218, 0.6311], ["N", 0.6318, 0.0606, 0.7435], ["Ga", 0.6299, 0.324, 0.8246], ["O", 0.7983, 0.4742, 0.8124], ["Ga", 0.8373, 0.3334, 0.9416], ["N", 0.668, 0.8303, 0.961], ["Ga", 0.8371, 0.6091, 0.8826], ["Ga", 0.6827, 0.5073, 0.9466], ["Ga", 0.6123, 0.2281, 0.7599], ["O", 0.5119, 0.3167, 0.6888], ["Ga", 0.3691, 0.3129, 0.7635], ["Ga", 0.5224, 0.7416, 0.6565], ["O", 0.2564, 0.9509, 0.8171], ["O", 0.2117, 0.2317, 0.7873], ["Ga", 0.1496, 0.8931, 0.8531], ["Ga", 0.8639, 0.6708, 0.813], ["Ga", 0.4579, 0.018, 0.8244], ["O", 0.8222, 0.287, 0.7794], ["O", 0.5347, 0.3697, 0.9033], ["O", 0.2542, 0.3389, 0.8581], ["Ga", 0.5038, 0.8854, 0.764], ["O", 0.8019, 0.1471, 0.63], ["N", 0.9824, 0.4723, 0.6367], ["O", 0.3239, 0.8729, 0.7575], ["O", 0.3224, 0.1543, 0.6326], ["O", 0.1711, 0.33, 0.6317], ["N", 0.066, 0.7104, 0.717], ["Ga", 0.8782, 0.9072, 0.8825], ["O", 0.0536, 0.4525, 0.8218], ["Ga", 0.7467, 0.7005, 0.6966], ["N", 0.0, 0.6845, 0.7843], ["Ga", 0.332, 0.351, 0.9436], ["N", 0.513, 0.8351, 0.9118], ["O", 0.3177, 0.4292, 0.7387], ["Ga", 0.6647, 0.9878, 0.9395], ["Ga", 0.5779, 0.7736, 0.8794], ["O", 0.146, 0.1809, 0.9156], ["O", 0.3023, 0.6807, 0.7095], ["Ga", 0.0005, 0.1868, 0.9396], ["O", 0.86, 0.029, 0.7894], ["O", 0.0595, 0.3968, 0.7006], ["O", 0.4681, 0.6093, 0.8578], ["Ga", 0.9671, 0.4172, 0.858], ["O", 0.1203, 0.5151, 0.7615], ["Ga", 0.8249, 0.9911, 0.6558], ["O", 0.6802, 0.8363, 0.63], ["Ga", 0.6377, 0.6583, 0.7667], ["N", 0.5452, 0.6251, 0.6857], ["O", 0.847, 0.6806, 0.6284], ["N", 0.5107, 0.5076, 0.9617], ["N", 0.6678, 0.3317, 0.9617], ["O", 0.6372, 0.927, 0.6773], ["O", 0.1641, 0.3254, 0.9651], ["O", 0.5006, 0.5138, 0.6305], ["Ga", 0.3399, 0.8536, 0.9047], ["O", 0.1604, 0.8467, 0.9647], ["N", 0.7307, 0.9272, 0.8568], ["Ga", 0.9595, 0.7364, 0.7457], ["Ga", 0.1606, 0.174, 0.6514], ["Ga", 0.2343, 0.491, 0.8399], ["Ga", 0.1815, 0.0107, 0.9378], ["Ga", 0.497, 0.1583, 0.9443], ["O", 0.0781, 0.9376, 0.7604], ["N", 0.4912, 0.7042, 0.7555], ["O", 0.8817, 0.8659, 0.6787], ["N", 0.7394, 0.2392, 0.6841], ["O", 0.3507, 0.545, 0.8081], ["N", 0.157, 0.8424, 0.6358], ["Ga", 0.4277, 0.6109, 0.7168], ["Ga", 0.0487, 0.0849, 0.7724], ["O", 0.3054, 0.8826, 0.8661], ["N", 0.9957, 0.0132, 0.6317], ["N", 0.6034, 0.1606, 0.8516], ["N", 0.6603, 0.356, 0.6316], ["O", 0.5148, 0.0087, 0.9639], ["Ga", 0.6218, 0.2764, 0.8856], ["Ga", 0.8516, 0.8498, 0.945], ["O", 0.7787, 0.7179, 0.738], ["O", 0.417, 0.1931, 0.7442], ["O", 0.5241, 0.1826, 0.7972], ["O", 0.1698, 0.6873, 0.9185], ["Ga", 0.0999, 0.1941, 0.8765], ["Ga", 0.9615, 0.4788, 0.7884], ["Ga", 0.3292, 0.983, 0.652], ["O", 0.3351, 0.6636, 0.9646], ["O", 0.9382, 0.2271, 0.8654], ["Ga", 0.482, 0.6678, 0.9422], ["O", 0.3649, 0.6945, 0.6336], ["N", 0.8429, 0.6815, 0.9637], ["O", 0.8505, 0.9943, 0.9161], ["Ga", 0.1045, 0.5572, 0.7216], ["O", 0.53, 0.4655, 0.7817], ["O", 0.1543, 0.533, 0.8719], ["Ga", 0.3001, 0.5406, 0.7696], ["Ga", 0.5628, 0.462, 0.6623], ["Ga", 0.74, 0.1045, 0.8628], ["O", 0.6734, 0.1879, 0.9145], ["Ga", 0.0805, 0.2299, 0.7074], ["Ga", 0.0141, 0.6842, 0.9416], ["Ga", 0.3562, 0.1625, 0.7052], ["O", 0.5471, 0.919, 0.8054], ["O", 0.7203, 0.4014, 0.7415], ["O", 0.7375, 0.7122, 0.8895], ["N", 0.8302, 0.1616, 0.9608], ["Ga", 0.6619, 0.1945, 0.6462], ["Ga", 0.1811, 0.5182, 0.9124], ["Ga", 0.8229, 0.1393, 0.7604], ["Ga", 0.9918, 0.8484, 0.6487], ["N", 0.3318, 0.1772, 0.9607], ["Ga", 0.8412, 0.5183, 0.6468], ["N", 0.7091, 0.7167, 0.807], ["O", 0.9552, 0.1631, 0.6747], ["O", 0.5414, 0.4146, 0.8443], ["N", 0.7646, 0.548, 0.6807]]}, "structure_after_r2scan": {"lattice_angstrom": [[9.228, 5.328, 0.0], [-9.228, 5.328, 0.0], [0.0, 0.0, 46.039]], "sites_fractional": [["Si", 0.9999, 0.494, 0.5976], ["Si", 0.1624, 0.8312, 0.5974], ["Si", 0.9978, 0.001, 0.5945], ["Si", 0.1654, 0.3317, 0.5959], ["Si", 0.3379, 0.67, 0.5982], ["Si", 0.3318, 0.1642, 0.5958], ["Si", 0.498, 0.4982, 0.5953], ["Si", 0.668, 0.8317, 0.5941], ["Si", 0.4993, 0.0017, 0.5945], ["Si", 0.6641, 0.3372, 0.5951], ["Si", 0.8343, 0.6667, 0.5931], ["Si", 0.8271, 0.162, 0.594], ["C", 0.167, 0.6652, 0.5842], ["C", 0.3306, 0.9971, 0.5822], ["C", 0.1673, 0.1672, 0.5818], ["C", 0.3315, 0.5007, 0.5829], ["C", 0.5012, 0.8349, 0.5822], ["C", 0.4962, 0.3316, 0.5816], ["C", 0.6653, 0.6642, 0.5811], ["C", 0.8315, 0.9988, 0.5807], ["C", 0.6642, 0.1685, 0.5812], ["C", 0.8355, 0.4997, 0.5816], ["C", 0.0002, 0.8345, 0.5812], ["C", 0.9984, 0.3296, 0.5822], ["Si", 0.1668, 0.6663, 0.5419], ["Si", 0.3324, 0.9991, 0.5409], ["Si", 0.1671, 0.1671, 0.5407], ["Si", 0.3326, 0.5002, 0.5413], ["Si", 0.4998, 0.8334, 0.5408], ["Si", 0.499, 0.3328, 0.5407], ["Si", 0.6662, 0.666, 0.5403], ["Si", 0.833, 0.9997, 0.5401], ["Si", 0.666, 0.1671, 0.5404], ["Si", 0.8342, 0.4997, 0.5407], ["Si", 0.0006, 0.8336, 0.5405], ["Si", 1.0, 0.333, 0.5409], ["C", 0.1667, 0.5, 0.527], ["C", 0.3333, 0.8333, 0.527], ["C", 0.1667, 1.0, 0.527], ["C", 0.3333, 0.3333, 0.527], ["C", 0.5, 0.6667, 0.527], ["C", 0.5, 0.1667, 0.527], ["C", 0.6667, 0.5, 0.527], ["C", 0.8333, 0.8333, 0.527], ["C", 0.6667, 1.0, 0.527], ["C", 0.8333, 0.3333, 0.527], ["C", 0.0, 0.6667, 0.527], ["C", 0.0, 0.1667, 0.527], ["Si", 0.1667, 0.5, 0.4859], ["Si", 0.3333, 0.8333, 0.4859], ["Si", 0.1667, 1.0, 0.4859], ["Si", 0.3333, 0.3333, 0.4859], ["Si", 0.5, 0.6667, 0.4859], ["Si", 0.5, 0.1667, 0.4859], ["Si", 0.6667, 0.5, 0.4859], ["Si", 0.8333, 0.8333, 0.4859], ["Si", 0.6667, 1.0, 0.4859], ["Si", 0.8333, 0.3333, 0.4859], ["Si", 0.0, 0.6667, 0.4859], ["Si", 0.0, 0.1667, 0.4859], ["C", 0.1667, 0.6667, 0.4722], ["C", 0.3333, 0.0, 0.4722], ["C", 0.1667, 0.1667, 0.4722], ["C", 0.3333, 0.5, 0.4722], ["C", 0.5, 0.8333, 0.4722], ["C", 0.5, 0.3333, 0.4722], ["C", 0.6667, 0.6667, 0.4722], ["C", 0.8333, 0.0, 0.4722], ["C", 0.6667, 0.1667, 0.4722], ["C", 0.8333, 0.5, 0.4722], ["C", 0.0, 0.8333, 0.4722], ["C", 0.0, 0.3333, 0.4722], ["Si", 0.1667, 0.6667, 0.4312], ["Si", 0.3333, 0.0, 0.4312], ["Si", 0.1667, 0.1667, 0.4312], ["Si", 0.3333, 0.5, 0.4312], ["Si", 0.5, 0.8333, 0.4312], ["Si", 0.5, 0.3333, 0.4312], ["Si", 0.6667, 0.6667, 0.4312], ["Si", 0.8333, 0.0, 0.4312], ["Si", 0.6667, 0.1667, 0.4312], ["Si", 0.8333, 0.5, 0.4312], ["Si", 0.0, 0.8333, 0.4312], ["Si", 0.0, 0.3333, 0.4312], ["C", 1.0, 0.5, 0.4176], ["C", 0.1667, 0.8333, 0.4176], ["C", 0.0, 0.0, 0.4176], ["C", 0.1667, 0.3333, 0.4176], ["C", 0.3333, 0.6667, 0.4176], ["C", 0.3333, 0.1667, 0.4176], ["C", 0.5, 0.5, 0.4176], ["C", 0.6667, 0.8333, 0.4176], ["C", 0.5, 1.0, 0.4176], ["C", 0.6667, 0.3333, 0.4176], ["C", 0.8333, 0.6667, 0.4176], ["C", 0.8333, 0.1667, 0.4176], ["Si", 1.0, 0.5, 0.3765], ["Si", 0.1667, 0.8333, 0.3765], ["Si", 0.0, 0.0, 0.3765], ["Si", 0.1667, 0.3333, 0.3765], ["Si", 0.3333, 0.6667, 0.3765], ["Si", 0.3333, 0.1667, 0.3765], ["Si", 0.5, 0.5, 0.3765], ["Si", 0.6667, 0.8333, 0.3765], ["Si", 0.5, 1.0, 0.3765], ["Si", 0.6667, 0.3333, 0.3765], ["Si", 0.8333, 0.6667, 0.3765], ["Si", 0.8333, 0.1667, 0.3765], ["C", 0.1667, 0.6667, 0.3628], ["C", 0.3333, 0.0, 0.3628], ["C", 0.1667, 0.1667, 0.3628], ["C", 0.3333, 0.5, 0.3628], ["C", 0.5, 0.8333, 0.3628], ["C", 0.5, 0.3333, 0.3628], ["C", 0.6667, 0.6667, 0.3628], ["C", 0.8333, 0.0, 0.3628], ["C", 0.6667, 0.1667, 0.3628], ["C", 0.8333, 0.5, 0.3628], ["C", 0.0, 0.8333, 0.3628], ["C", 0.0, 0.3333, 0.3628], ["H", 0.1667, 0.6667, 0.3395], ["H", 0.3333, 0.0, 0.3395], ["H", 0.1667, 0.1667, 0.3395], ["H", 0.3333, 0.5, 0.3395], ["H", 0.5, 0.8333, 0.3395], ["H", 0.5, 0.3333, 0.3395], ["H", 0.6667, 0.6667, 0.3395], ["H", 0.8333, 0.0, 0.3395], ["H", 0.6667, 0.1667, 0.3395], ["H", 0.8333, 0.5, 0.3395], ["H", 0.0, 0.8333, 0.3395], ["H", 0.0, 0.3333, 0.3395], ["Si", 0.9987, 0.5015, 0.9998], ["Si", 0.1669, 0.8356, 0.9998], ["Si", 0.0021, 0.0023, 0.0015], ["Si", 0.166, 0.333, 0.0006], ["Si", 0.3326, 0.6653, 0.9993], ["Si", 0.3328, 0.1683, 0.9988], ["Si", 0.5036, 0.5016, 0.9996], ["Si", 0.6656, 0.8308, 0.9992], ["Si", 0.5019, 0.9984, 0.9999], ["Si", 0.6671, 0.3314, 0.0], ["Si", 0.8358, 0.6699, 0.001], ["Si", 0.8321, 0.1634, 0.9987], ["C", 0.1666, 0.6677, 0.0128], ["C", 0.3351, 0.0016, 0.0125], ["C", 0.1679, 0.1677, 0.014], ["C", 0.3342, 0.4992, 0.0132], ["C", 0.4998, 0.8321, 0.0132], ["C", 0.5002, 0.3328, 0.0131], ["C", 0.6674, 0.6673, 0.0139], ["C", 0.8328, 0.9987, 0.0133], ["C", 0.6676, 0.1654, 0.0134], ["C", 0.8326, 0.5001, 0.0139], ["C", 0.0022, 0.8359, 0.0143], ["C", 0.9987, 0.3332, 0.0127], ["Si", 0.1666, 0.6668, 0.0543], ["Si", 0.3337, 0.0005, 0.0542], ["Si", 0.1673, 0.1668, 0.0549], ["Si", 0.3337, 0.4998, 0.0544], ["Si", 0.5001, 0.8331, 0.0544], ["Si", 0.4998, 0.3331, 0.0543], ["Si", 0.6665, 0.6667, 0.0547], ["Si", 0.8327, 0.9996, 0.0545], ["Si", 0.6671, 0.1665, 0.0545], ["Si", 0.8328, 0.4998, 0.0547], ["Si", 0.0002, 0.8336, 0.055], ["Si", 0.9993, 0.3331, 0.0543], ["C", 0.1667, 0.5, 0.0682], ["C", 0.3333, 0.8333, 0.0682], ["C", 0.1667, 1.0, 0.0682], ["C", 0.3333, 0.3333, 0.0682], ["C", 0.5, 0.6667, 0.0682], ["C", 0.5, 0.1667, 0.0682], ["C", 0.6667, 0.5, 0.0682], ["C", 0.8333, 0.8333, 0.0682], ["C", 0.6667, 1.0, 0.0682], ["C", 0.8333, 0.3333, 0.0682], ["C", 0.0, 0.6667, 0.0682], ["C", 0.0, 0.1667, 0.0682], ["Si", 0.1667, 0.5, 0.1094], ["Si", 0.3333, 0.8333, 0.1094], ["Si", 0.1667, 1.0, 0.1094], ["Si", 0.3333, 0.3333, 0.1094], ["Si", 0.5, 0.6667, 0.1094], ["Si", 0.5, 0.1667, 0.1094], ["Si", 0.6667, 0.5, 0.1094], ["Si", 0.8333, 0.8333, 0.1094], ["Si", 0.6667, 1.0, 0.1094], ["Si", 0.8333, 0.3333, 0.1094], ["Si", 0.0, 0.6667, 0.1094], ["Si", 0.0, 0.1667, 0.1094], ["C", 0.1667, 0.6667, 0.1231], ["C", 0.3333, 0.0, 0.1231], ["C", 0.1667, 0.1667, 0.1231], ["C", 0.3333, 0.5, 0.1231], ["C", 0.5, 0.8333, 0.1231], ["C", 0.5, 0.3333, 0.1231], ["C", 0.6667, 0.6667, 0.1231], ["C", 0.8333, 0.0, 0.1231], ["C", 0.6667, 0.1667, 0.1231], ["C", 0.8333, 0.5, 0.1231], ["C", 0.0, 0.8333, 0.1231], ["C", 0.0, 0.3333, 0.1231], ["Si", 0.1667, 0.6667, 0.1641], ["Si", 0.3333, 0.0, 0.1641], ["Si", 0.1667, 0.1667, 0.1641], ["Si", 0.3333, 0.5, 0.1641], ["Si", 0.5, 0.8333, 0.1641], ["Si", 0.5, 0.3333, 0.1641], ["Si", 0.6667, 0.6667, 0.1641], ["Si", 0.8333, 0.0, 0.1641], ["Si", 0.6667, 0.1667, 0.1641], ["Si", 0.8333, 0.5, 0.1641], ["Si", 0.0, 0.8333, 0.1641], ["Si", 0.0, 0.3333, 0.1641], ["C", 1.0, 0.5, 0.1776], ["C", 0.1667, 0.8333, 0.1776], ["C", 0.0, 0.0, 0.1776], ["C", 0.1667, 0.3333, 0.1776], ["C", 0.3333, 0.6667, 0.1776], ["C", 0.3333, 0.1667, 0.1776], ["C", 0.5, 0.5, 0.1776], ["C", 0.6667, 0.8333, 0.1776], ["C", 0.5, 1.0, 0.1776], ["C", 0.6667, 0.3333, 0.1776], ["C", 0.8333, 0.6667, 0.1776], ["C", 0.8333, 0.1667, 0.1776], ["Si", 1.0, 0.5, 0.2188], ["Si", 0.1667, 0.8333, 0.2188], ["Si", 0.0, 0.0, 0.2188], ["Si", 0.1667, 0.3333, 0.2188], ["Si", 0.3333, 0.6667, 0.2188], ["Si", 0.3333, 0.1667, 0.2188], ["Si", 0.5, 0.5, 0.2188], ["Si", 0.6667, 0.8333, 0.2188], ["Si", 0.5, 1.0, 0.2188], ["Si", 0.6667, 0.3333, 0.2188], ["Si", 0.8333, 0.6667, 0.2188], ["Si", 0.8333, 0.1667, 0.2188], ["C", 0.1667, 0.6667, 0.2325], ["C", 0.3333, 0.0, 0.2325], ["C", 0.1667, 0.1667, 0.2325], ["C", 0.3333, 0.5, 0.2325], ["C", 0.5, 0.8333, 0.2325], ["C", 0.5, 0.3333, 0.2325], ["C", 0.6667, 0.6667, 0.2325], ["C", 0.8333, 0.0, 0.2325], ["C", 0.6667, 0.1667, 0.2325], ["C", 0.8333, 0.5, 0.2325], ["C", 0.0, 0.8333, 0.2325], ["C", 0.0, 0.3333, 0.2325], ["H", 0.1667, 0.6667, 0.2557], ["H", 0.3333, 0.0, 0.2557], ["H", 0.1667, 0.1667, 0.2557], ["H", 0.3333, 0.5, 0.2557], ["H", 0.5, 0.8333, 0.2557], ["H", 0.5, 0.3333, 0.2557], ["H", 0.6667, 0.6667, 0.2557], ["H", 0.8333, 0.0, 0.2557], ["H", 0.6667, 0.1667, 0.2557], ["H", 0.8333, 0.5, 0.2557], ["H", 0.0, 0.8333, 0.2557], ["H", 0.0, 0.3333, 0.2557], ["O", 0.346, 0.0146, 0.9177], ["Ga", 0.4204, 0.4225, 0.8814], ["Ga", 0.0147, 0.3404, 0.6569], ["N", 0.348, 0.4876, 0.9149], ["N", 0.3775, 0.9792, 0.6932], ["O", 0.0061, 0.0085, 0.965], ["O", 0.0072, 0.8498, 0.9184], ["O", 0.9971, 0.3435, 0.919], ["O", 0.0523, 0.9891, 0.8631], ["O", 0.798, 0.4062, 0.8699], ["O", 0.9875, 0.5046, 0.964], ["Ga", 0.6848, 0.357, 0.7041], ["Ga", 0.1663, 0.8376, 0.7816], ["N", 0.1818, 0.1391, 0.6905], ["Ga", 0.256, 0.8166, 0.7167], ["O", 0.8411, 0.5287, 0.9194], ["O", 0.967, 0.1269, 0.7403], ["Ga", 0.5145, 0.5191, 0.8202], ["O", 0.9518, 0.7037, 0.8513], ["Ga", 0.5898, 0.0272, 0.7019], ["Ga", 0.7088, 0.8689, 0.8151], ["O", 0.4998, 0.0183, 0.6312], ["N", 0.6151, 0.031, 0.7445], ["Ga", 0.6179, 0.2951, 0.8241], ["O", 0.7886, 0.4451, 0.8129], ["Ga", 0.8349, 0.3283, 0.9418], ["N", 0.6654, 0.8263, 0.961], ["Ga", 0.828, 0.5876, 0.8825], ["Ga", 0.6836, 0.5037, 0.9475], ["Ga", 0.5971, 0.1983, 0.7601], ["O", 0.4946, 0.3059, 0.6897], ["Ga", 0.3569, 0.2866, 0.7629], ["Ga", 0.5192, 0.7272, 0.6564], ["O", 0.2422, 0.9239, 0.8168], ["O", 0.1952, 0.2047, 0.7854], ["Ga", 0.1408, 0.8721, 0.8528], ["Ga", 0.8522, 0.6408, 0.8128], ["Ga", 0.444, 0.9876, 0.8262], ["O", 0.8127, 0.2612, 0.7784], ["O", 0.5237, 0.3477, 0.9022], ["O", 0.2457, 0.32, 0.8583], ["Ga", 0.4907, 0.8578, 0.7654], ["O", 0.8025, 0.1437, 0.6296], ["N", 0.9888, 0.4735, 0.6352], ["O", 0.31, 0.8435, 0.7584], ["O", 0.3223, 0.1546, 0.632], ["O", 0.1552, 0.318, 0.6325], ["N", 0.0545, 0.6824, 0.7165], ["Ga", 0.8786, 0.8875, 0.8845], ["O", 0.0409, 0.4253, 0.8216], ["Ga", 0.7374, 0.6818, 0.6962], ["N", 0.9871, 0.6546, 0.7839], ["Ga", 0.3322, 0.3465, 0.9441], ["N", 0.5109, 0.8239, 0.911], ["O", 0.3117, 0.4069, 0.7382], ["Ga", 0.6616, 0.9827, 0.9393], ["Ga", 0.5763, 0.7552, 0.8793], ["O", 0.1397, 0.1678, 0.9154], ["O", 0.2995, 0.6653, 0.7098], ["Ga", 0.9991, 0.1817, 0.9398], ["O", 0.8454, 0.9984, 0.7883], ["O", 0.0845, 0.3906, 0.6964], ["O", 0.4681, 0.5895, 0.8577], ["Ga", 0.959, 0.3975, 0.8585], ["O", 0.1101, 0.4873, 0.7604], ["Ga", 0.8184, 0.9808, 0.6562], ["O", 0.6775, 0.8285, 0.6299], ["Ga", 0.6256, 0.6294, 0.7667], ["N", 0.5384, 0.6082, 0.6851], ["O", 0.8476, 0.6693, 0.629], ["N", 0.5107, 0.5046, 0.9613], ["N", 0.6667, 0.3279, 0.9618], ["O", 0.6287, 0.9103, 0.6775], ["O", 0.1632, 0.3207, 0.9647], ["O", 0.4967, 0.5038, 0.6305], ["Ga", 0.3395, 0.8448, 0.9045], ["O", 0.1578, 0.8419, 0.964], ["N", 0.7294, 0.9048, 0.8564], ["Ga", 0.9453, 0.7046, 0.7452], ["Ga", 0.1622, 0.1557, 0.6506], ["Ga", 0.221, 0.4653, 0.8391], ["Ga", 0.1796, 0.0057, 0.9372], ["Ga", 0.4957, 0.153, 0.944], ["O", 0.0629, 0.9075, 0.7599], ["N", 0.4814, 0.6791, 0.756], ["O", 0.8717, 0.8497, 0.6787], ["N", 0.7112, 0.2118, 0.6875], ["O", 0.3399, 0.5193, 0.808], ["N", 0.1547, 0.8379, 0.6354], ["Ga", 0.4219, 0.591, 0.7165], ["Ga", 0.0331, 0.0559, 0.7709], ["O", 0.3049, 0.8726, 0.8653], ["N", 0.9911, 0.0038, 0.6318], ["N", 0.5976, 0.1362, 0.8518], ["N", 0.663, 0.3479, 0.6324], ["O", 0.5127, 0.0039, 0.9638], ["Ga", 0.6113, 0.2528, 0.8853], ["Ga", 0.8481, 0.8455, 0.9459], ["O", 0.7658, 0.6891, 0.7378], ["O", 0.4009, 0.1633, 0.7439], ["O", 0.5113, 0.1504, 0.7977], ["O", 0.1659, 0.679, 0.9172], ["Ga", 0.0916, 0.174, 0.8764], ["Ga", 0.9506, 0.4505, 0.7879], ["Ga", 0.3285, 0.9574, 0.6528], ["O", 0.3341, 0.6603, 0.9643], ["O", 0.9318, 0.2077, 0.8654], ["Ga", 0.4794, 0.6622, 0.9421], ["O", 0.3617, 0.6881, 0.6335], ["N", 0.8431, 0.6779, 0.9634], ["O", 0.8451, 0.9832, 0.9158], ["Ga", 0.1005, 0.5337, 0.7204], ["O", 0.5154, 0.4374, 0.7817], ["O", 0.1484, 0.5175, 0.871], ["Ga", 0.2909, 0.515, 0.7692], ["Ga", 0.5617, 0.4411, 0.6606], ["Ga", 0.7359, 0.0806, 0.8613], ["O", 0.6622, 0.1737, 0.916], ["Ga", 0.0663, 0.2061, 0.7062], ["Ga", 0.0128, 0.6778, 0.9415], ["Ga", 0.3448, 0.1408, 0.7046], ["O", 0.5344, 0.8887, 0.8068], ["O", 0.6984, 0.3765, 0.7431], ["O", 0.732, 0.6931, 0.8903], ["N", 0.8293, 0.1573, 0.9605], ["Ga", 0.6688, 0.1883, 0.6485], ["Ga", 0.1773, 0.5087, 0.9117], ["Ga", 0.8074, 0.1098, 0.7599], ["Ga", 0.9874, 0.8393, 0.649], ["N", 0.331, 0.1722, 0.9601], ["Ga", 0.8445, 0.5076, 0.6484], ["N", 0.6984, 0.6873, 0.8067], ["O", 0.9431, 0.1558, 0.674], ["O", 0.5299, 0.3854, 0.8435], ["N", 0.757, 0.5282, 0.6814]]}, "definitions": "The barrier for holes is the channel's valence edge less the insulator's, and that for electrons is the insulator's conduction edge less the channel's. By our own rule, the glass's valence edge passes over one filled level for every 20 anions, which in oxides usually puts it 0.2 to 0.7 eV under the highest, and with nitrogen can put it further. Its conduction edge passes over up to as many empty levels that are spread over fewer than ten atoms.", "run_times": ["r²SCAN and HSE06 on the channel's crystal (8 atoms): 8 s on 16 vCPUs (Intel Xeon).", "melt, quench and vibrations of the glass with PET-MAD, 6 runs (129 atoms): 2,944 to 3,300 s each on 4 vCPUs (AMD EPYC).", "r²SCAN relaxation of the glass in the DFT code, 6 runs (129 atoms): 248 to 1,184 s each on 16 vCPUs (Intel Xeon).", "levels of the glass in the DFT code, once with HSE06 and twice with dielectric-dependent PBE0, 6 runs (129 atoms): 490 to 1,210 s each on 16 vCPUs (AMD EPYC, Intel Xeon).", "melt and quench of the insulator on the channel with PET-MAD, 10 runs (303 atoms): 1,044 to 2,147 s each on 16 vCPUs (AMD EPYC).", "r²SCAN relaxation of the stack in the DFT code, 10 runs (399 atoms): 216 to 595 s each on 16 vCPUs (Intel Xeon)."]}